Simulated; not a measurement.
{"formula": "LiAlO2", "space_group": "P4_12_12", "property": "the elastic constants, and the bulk, shear and Young's moduli, in HSE06", "method": {"name": "small strains in HSE06, starting from the crystal as relaxed in HSE06", "program": "dft", "run_in": "HSE06", "as_run": ["The DFT code strained the relaxed crystal in HSE06. Its stresses are corrected for a coarse k-mesh by runs of r²SCAN."], "in_general": "The crystal is relaxed in HSE06, with D3 dispersion if its ground state is in HSE06+D3 or has layers, chains or molecules, and strained slightly along each independent direction, in its magnetic order. Each cell's atoms are relaxed on a coarse k-mesh, and r²SCAN's change of stress on a fine one corrects for that, except in magnetic, correlated or nearly gapless insulators. The moduli are Hill's means at 0 K. The DFT code relaxes the crystal and each strained cell's atoms, and gives the stresses. Our own scripts combine them and fit the constants."}, "notes": ["The DFT code strained the relaxed crystal in HSE06. Its stresses are corrected for a coarse k-mesh by runs of r²SCAN."], "values": {"bulk_modulus_in_HSE06_in_GPa": 101, "shear_modulus_in_HSE06_in_GPa": 56, "Young's_modulus_in_HSE06_in_GPa": 142}, "structure": {"cell": {"a": 5.169, "c": 6.233}, "sites": [["Li", "4a", 0.186, 0.186, 0], ["Al", "4a", 0.8243, 0.8243, 0], ["O", "8b", 0.1635, 0.7917, 0.9784]], "relaxed_in": "HSE06", "starting_structure": "a measured one from the Crystallography Open Database"}, "notes_on_the_results": {"notes": ["Elastic constants in GPa (atoms relaxed under strains of about 1%, x along a and y in the plane of a and b): C₁₁ = 149, C₁₂ = 72.0, C₁₃ = 70.9, C₃₃ = 182, C₄₄ = 65.1, C₆₆ = 67.8.", "A polycrystal, by Hill's mean: bulk modulus 101 GPa, shear modulus 56.1 GPa, Young's modulus 142 GPa, Poisson's ratio 0.26.", "Held at the hybrid's lattice and not its own, and with its atoms relaxed, r²SCAN gives a bulk modulus of 100 GPa and a shear modulus of 54.9 GPa."]}, "run_times": {"this_calculation": ["r²SCAN relaxation in a fixed cell for the elastic constants (16 atoms, 108 k-points, 4 steps): 21 s on 4 vCPUs (Intel Xeon).", "r²SCAN relaxation in a fixed cell for the elastic constants, 4 runs (16 atoms, 108 k-points): from 10 s to 28 s (both of those: 5 steps) on 16 vCPUs, summing to 60 s.", "HSE06 relaxation in a fixed cell for the elastic constants, 4 runs (16 atoms, 3×3×3 k-mesh, 3 steps): 11 to 24 s each on 16 vCPUs, summing to 63 s.", "r²SCAN single point for the elastic constants, 8 runs (16 atoms): from 8 s (3×3×3 k-mesh) to 19 s (108 k-points) on 4 vCPUs, summing to 84 s.", "Together these used 40 vCPU-minutes."]}}